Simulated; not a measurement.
{"property": "binding energies and charge levels of a defect pair", "host": "germanium", "formula": "Ge", "space_group": "Fd-3m", "defect": "Si on a site of Ge next to an interstitial H", "symbol": "Si_Ge–H_i", "method": "The defects' values and the gaps are calculated by DFT, and not measured. The main ones are the hybrid HSE06's, with r²SCAN's beside them where those were obtained. The program is the DFT code, a plane-wave PAW code, at 420 eV, with one mean-value k-point in each supercell. In every functional the cell is held at r²SCAN's lattice, and the host's sites and the distances between them are r²SCAN's. At each charge r²SCAN relaxed many starts in the small cell (sites, bonds made or broken, spins and random moves), and the best of those in the main cell. HSE06 then relaxed the best few at the charges that might be stable, with further starts where a carrier might settle on one atom. In the main cell the lowest states' energies add r²SCAN's change from that k-point to a 2×2×2 mesh. Charged cells have Kumagai and Oba's correction (Phys. Rev. B 89, 195205), by our own code, with the static permittivity. Band edges are the perfect crystal's in the same functional, a hybrid's from a coarse mesh plus r²SCAN's change to a fine one, and they aren't shifted to the measured gap. As a check of the size, r²SCAN's lowest structures were relaxed again in the large cell. There is no spin–orbit coupling, dispersion term or vibrational energy. Each run's spin is collinear and fixed. Open shells with no net spin were tried only on dangling bonds in a covalent crystal, or where some moments had turned over by themselves. Holes on separate anions were mostly tried only with parallel spins, so their net spin is undecided.", "known_error": "Against 60 measured levels of pairs, most of them in Si and none a deep one in an oxide, this method's HSE06 missed by 0.09 eV on average and by at most 0.42, so close levels or spins may be in the wrong order, and 14 of the 60 came out metastable or at or beyond a band's edge. Against 18 measured binding energies HSE06 missed by 0.21 eV on average and by at most 0.74, nearly always binding too strongly. Other functionals' values weren't checked against measurements. Levels in wide-gap oxides and nitrides are probably less sure, since they move with the share of exact exchange. The large cell moved about 95% of r²SCAN's levels and bindings by 0.09 eV or less, though it tends to move a layered host's further. Searching 61 defects again, with three times the random moves, found a lower state in HSE06 for 5 of them, by 0.2 to 0.5 eV, and at 7 of 183 stable charges.", "definitions": "The two parts are nearest neighbours of their kinds of site, and an interstitial lies beside its partner or on an atom beside it. A binding energy is the separate parts' energy less the pair's, so it's positive where they attract. At a fixed charge the parts share it in the cheapest way that their counted states allow, which may leave a hole (h⁺) or an electron (e⁻) to the crystal. At a given Fermi level each has its own stable charge, and electrons come and go at that level. A neutral defect is the lowest of its neutral state and its charged ones with their carriers given to the crystal, at the band's edge or self-trapped. Each charge has the lowest sites, shape and spin that were found for it, so a level may join states on unlike sites. Levels are thermodynamic. Stable charges, structures and unlabelled values are HSE06's. A level at or just beyond an edge is of a localised state, and may lie inside the real gap, above all where HSE06's is too narrow. Another functional's values are for the same charges, from its own valence band, and may lie outside its own gap. They're left out where no such state was obtained in it, or its lowest isn't counted. A state isn't counted if a carrier has over 30% of its weight spread on the far half of the atoms, so shallow, hydrogen-like levels are missing, and such a donor or acceptor shows as charged across the gap. Nor is one in which the host breaks down at an extreme charge, by joining its anions with more holes than the parts bring or by further atoms leaving their sites, though most that have a milder charge's shape do count, as do most pairs with v_O at +2. Such states weren't searched in full. A state's energy is its cell's less the perfect cell's, with its electrons exchanged at the valence band's top and no reservoir for its atoms. Its nearest atoms are in Å from its middle. An atom's moment is the spin in its share of the cell, which can be a neighbour's dangling bond's. A small v is a vacancy.", "notes_with_values_in_HSE06_unless_they_name_another_method": [], "band_gap_eV": {"HSE06": 0.75, "r2SCAN": 0.35}, "binding_energies": {"at_fixed_charge": [{"reaction": "Si_Ge(0) + H_i(+1) → Si_Ge–H_i(+1)", "binding_eV": {"HSE06": 0.03, "r2SCAN": 0.03, "r2SCAN_in_the_large_cell": 0.03}}, {"reaction": "Si_Ge(0) + H_i(-1) → Si_Ge–H_i(-1)", "binding_eV": {"HSE06": 0.35, "r2SCAN": 0.36, "r2SCAN_in_the_large_cell": 0.36}}], "by_fermi_level_in_HSE06": [{"fermi_level": "the valence band's top", "reaction": "Si_Ge(0) + H_i(+1) → Si_Ge–H_i(+1)", "binding_eV": {"HSE06": 0.03}}, {"fermi_level": "mid-gap", "reaction": "Si_Ge(0) + H_i(+1) + 2 e⁻ → Si_Ge–H_i(-1)", "binding_eV": {"HSE06": 0.21}}, {"fermi_level": "the conduction band's bottom", "reaction": "Si_Ge(0) + H_i(-1) → Si_Ge–H_i(-1)", "binding_eV": {"HSE06": 0.35}}], "between_neutral_defects_in_HSE06": {"binding_eV": {"HSE06": 0.12}, "with_their_carriers_in_the_crystal": ["Si_Ge–H_i(-1)"]}}, "stable_charges_in_HSE06": [1, -1], "charge_transition_levels": [{"transition": "(+1/-1)", "above_valence_band_eV": {"HSE06": 0.29, "r2SCAN": 0.11, "r2SCAN_in_the_large_cell": 0.12}, "below_conduction_band_in_HSE06_eV": 0.46}], "levels_of_metastable_charges_between": [{"transition": "(+1/0)", "above_valence_band_eV": {"HSE06": 0.65}, "below_conduction_band_in_HSE06_eV": 0.1}], "parts_alone": {"Si_Ge": {"stable_charges_in_HSE06": [0], "charge_transition_levels": []}, "H_i": {"stable_charges_in_HSE06": [1, -1], "charge_transition_levels": [{"transition": "(+1/-1)", "above_valence_band_eV": {"HSE06": 0.45, "r2SCAN": 0.28, "r2SCAN_in_the_large_cell": 0.29}, "below_conduction_band_in_HSE06_eV": 0.3}], "levels_of_metastable_charges_between": [{"transition": "(+1/0)", "above_valence_band_eV": {"HSE06": 0.67}, "below_conduction_band_in_HSE06_eV": 0.08}, {"transition": "(0/-1)", "above_valence_band_eV": {"HSE06": 0.23}, "below_conduction_band_in_HSE06_eV": 0.52}]}}, "states": [{"method": "HSE06, with r²SCAN's change to the finer mesh in its energy", "charge": 1, "stable_for_fermi_levels_eV": [0.0, 0.29], "net_spin_μB": 0, "structure": "One H lies between the sites, with 1 Si at 1.57 Å and 1 Ge at 1.70 Å. One Si lies 0.38 Å from a 4-fold site of Ge, with 1 H at 1.57 Å and 3 Ge at 2.40 Å. Those two atoms are 1.57 Å apart.", "energy_eV": {"HSE06": 3644.856}, "of_which_Kumagai_Oba_correction_eV": 0.061, "nearest_atoms": ["H 0.45 -0.46 -0.45", "Si -0.45 0.46 0.45", "Ge 1.44 -1.43 -1.44", "Ge 1.18 1.70 1.69", "Ge -1.69 1.70 -1.18", "Ge -1.69 -1.17 1.69", "Ge -0.27 -2.66 -2.67", "Ge 2.67 -2.66 0.27", "Ge 2.67 0.29 -2.67"], "next_state_found": {"method": "HSE06, with r²SCAN's change to the finer mesh in its energy", "higher_by_eV": {"HSE06": 0.03}, "net_spin_μB": 0, "structure": "One Si lies on a 4-fold site of Ge, with 4 Ge at 2.40 to 2.41 Å. One H lies between the sites, with 2 Ge at 1.65 to 1.66 Å. Those two atoms are 3.17 Å apart. Of the host's other atoms, these have drawn apart: Ge–Ge from 2.46 to 3.32 Å."}}, {"method": "HSE06, with r²SCAN's change to the finer mesh in its energy", "charge": 0, "stable_for_fermi_levels_eV": null, "net_spin_μB": 1, "structure": "One H lies between the sites, with 1 Si at 1.59 Å and 1 Ge at 1.73 Å. One Si lies 0.42 Å from a 4-fold site of Ge, with 1 H at 1.59 Å and 3 Ge at 2.38 to 2.39 Å. Those two atoms are 1.59 Å apart. Its largest moments, in μB, are 0.20 on Ge and 0.16 on Si.", "energy_eV": {"HSE06": 3645.506}, "of_which_Kumagai_Oba_correction_eV": 0}, {"method": "HSE06, with r²SCAN's change to the finer mesh in its energy", "charge": -1, "stable_for_fermi_levels_eV": [0.29, 0.75], "net_spin_μB": 0, "structure": "One H lies between the sites, with 1 Si at 1.58 Å and 9 Ge at 2.60 to 3.03 Å. One Si lies 0.54 Å from a 4-fold site of Ge, with 1 H at 1.58 Å and 4 Ge at 2.39 to 2.69 Å. Those two atoms are 1.58 Å apart.", "energy_eV": {"HSE06": 3645.43}, "of_which_Kumagai_Oba_correction_eV": 0.079, "nearest_atoms": ["H -0.46 -0.45 0.46", "Si 0.46 0.45 -0.46", "Ge -0.66 -0.67 -2.24", "Ge 2.24 -0.67 0.66", "Ge -0.66 2.24 0.66", "Ge -2.07 0.80 2.07", "Ge 0.80 -2.07 2.07", "Ge -2.07 -2.07 -0.80", "Ge 2.01 2.01 -2.01", "Ge -3.47 -0.64 0.64", "Ge -0.64 -0.64 3.47", "Ge -0.64 -3.47 0.64"], "next_state_found": {"method": "HSE06", "higher_by_eV": {"HSE06": 0.34}, "net_spin_μB": 0, "structure": "One H lies between the sites, with 1 Ge at 1.68 Å. One Si lies on a 4-fold site of Ge, with 4 Ge at 2.41 to 2.42 Å and 1 H at 2.49 Å. Those two atoms are 2.49 Å apart."}}], "search": {"charges_tried": [-3, -2, -1, 0, 1, 2, 3], "r2SCAN_relaxations_in_the_small_cell": 296, "r2SCAN_relaxations_in_the_main_cell": 16, "HSE06_relaxations": 7}, "host_crystal": {"lattice": "relaxed in r²SCAN", "primitive_cell_Å": ["0.0000 2.8377 -2.8377", "-2.8373 -2.8377 0.0000", "0.0000 2.8377 2.8377"], "atoms_Å": ["Ge -2.1280 0.7094 -2.1283", "Ge -0.7093 2.1283 2.1283"], "static_permittivity_in_r2SCAN_xx_yy_zz": [17.6, 17.6, 17.6], "supercells": {"small": {"atoms": 64, "nearest_image_Å": 11.3}, "main": {"atoms": 216, "nearest_image_Å": 17.0, "matrix": [[3, 6, 3], [3, 0, 3], [3, 0, -3]], "k_point": [0.23, -0.23, -0.25]}, "large": {"atoms": 440, "nearest_image_Å": 23.7}}}, "run_times": ["search of many r²SCAN relaxations, four at a time, in the small cell, 10 runs (64 to 65 atoms): 932 to 1,984 s each on 16 vCPUs (AMD EPYC, Intel Xeon).", "r²SCAN relaxation, in the main cell: 79 s on 32 vCPUs (AMD EPYC).", "r²SCAN relaxation, in the main cell, 16 runs: 6 to 12 s each on one H100.", "HSE06 band edges, in the primitive cell (2 atoms): 10 s on 32 vCPUs (AMD EPYC).", "r²SCAN band edges, in the primitive cell, 2 runs (2 atoms): 6 to 20 s each on 32 vCPUs (AMD EPYC).", "HSE06 relaxation, in the main cell, 8 runs: 16 to 47 s each on one H100.", "r²SCAN single point, in the main cell on 2×2×2 k-points: 239 s on 32 vCPUs (AMD EPYC).", "r²SCAN single point, in the main cell on 2×2×2 k-points, 12 runs: 11 to 22 s each on one H100.", "r²SCAN single point, in the main cell, 6 runs: 5 to 8 s each on one H100.", "r²SCAN relaxation, in the large cell, 3 runs: 14 to 20 s each on one H100."]}